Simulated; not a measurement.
{"fragment": "AlCl", "formula": "AlCl", "covered_by": "AlCl*, 10 in the cell, or 9.9 a nm²", "face": "Rh(111)", "about": "Part of a network of reactions for the thermal atomic layer deposition of Rh on itself. The slab was cut from the crystal at rev-vdW-DF2's lattice (a = 3.811 Å), and is 6.6 Å thick, with its lowest 50% of atoms held. In rev-vdW-DF2's tests of this slab with Cl, CO and an adatom, a finer k-mesh than the energies' moved an energy of adsorption by up to 0.01 eV (0.6%), a wider cell (where the site was the same) by 0.04 eV (2.1%), and more held layers by 0.06 eV (3.0%), where the percentages are of those energies' mean size. The clean slab has no moment in rev-vdW-DF2, but r²SCAN+rVV10 has a magnetic state that is 3 meV an atom lower, which isn't used.", "method": "Plane-wave PAW DFT in our DFT code. rev-vdW-DF2 made the structures and vibrations, from starts that learned potentials proposed, and r²SCAN+rVV10, optB88-vdW and RPBE are single points on those structures. optB88-vdW is close kin to rev-vdW-DF2, so their agreement shows little. RPBE has no dispersion, so it binds large fragments too weakly, to the slab and to each other. A star marks what is adsorbed. Energies are electronic, with no zero-point energy unless they say so. PET-MAD ran with D3 dispersion. The slab is Rh64, with its lowest 32 atoms held, in a cell of 1.01 nm² by 25 Å, with a dipole correction. Its k-mesh is 2×2 shifted for structures and 3×3 shifted for energies, which are extrapolated from a Gaussian smearing of 0.2 eV. Each energy had a search for lower electronic states. rev-vdW-DF2's also tested for a magnet, and the other methods have spin only where it found one. In a bond or a structure the slab's atoms are marked (s) and the layer's (l), and z is from the slab's highest atom under the layer alone. Atoms count as bonded within 1.22 times the sum of their covalent radii plus 0.1 Å, and hollows of different stacking aren't told apart. Wavenumbers are with the slab held still, so by the reduced mass the stretch of a bond to one of its atoms is too low, by up to about half where that atom is much the lighter. The layer is held still too, so the stretch of a heavy atom's bond to one of its light atoms can be several times too low. The layer's copies are spectators, and whatever the equation names is added to them. Every structure has that same count, which stay whole on the slab but are arranged anew, and its energy is taken against the layer alone, as its own search arranged it, which needn't be the lowest way. What is added can squeeze the spectators into the rest of a small cell, which can cost more than on a wide face at this coverage. Only a metal atom that is added, bare or in a complex, may bond to spectators, and not if one of its ligands is their like. Any other bond to one counts as another species, and so as another step. Whether such a layer would form, or last at a process's temperature, isn't tested here.", "the_layer_alone_in_rev-vdW-DF2": {"copies_by_their_bonds": {"Al to 3 Rh": 9, "Al to 4 Rh": 1}, "contacts_of_bonding_length_between_copies": {"Al–Al": 13, "Al–Cl": 10}}, "known_errors": ["Against 9 binding energies of H, O and small molecules on Ru, Rh and Ir, derived from measurements, the mean absolute error was 0.33 eV (29% of the mean size) in rev-vdW-DF2, 0.49 (43%) in r²SCAN+rVV10, 0.33 (29%) in optB88-vdW and 0.29 (25%) in RPBE. In rev-vdW-DF2, all of them were too strong. RPBE's error is mostly that of NH₃ and two alkanes, which it binds too weakly or not at all. In rev-vdW-DF2, 7 differences between them of over 0.2 eV (0.61 on average) were 25% off, and 100% had the right sign. So rev-vdW-DF2 missed our pass mark (0.2 eV and 25%, with differences under 50% off and 85% right in sign). Trends between faces are barely tested. No measured case had a halogen, a precursor or a large ligand, or was on Mo or a compound.", "In all 26 whole reactions that were checked against tabulated enthalpies (of metal halides, carbonyls and RuO₄), all four methods put the way from the gaseous precursor to the film too far uphill, by a mean 1.6 to 1.9 eV a molecule (47% to 57% of the mean size). Their spread doesn't show this error, and how it's shared among the steps is unknown.", "That check is of clean faces. Among spectators only two values were checked, water's binding among O on Ru and CO's barrier to burning among O on Rh (with 0.44 of a layer, against the measured 0.5), and the mean absolute error was 0.18 eV (20% of the mean size) in rev-vdW-DF2, 0.33 (37%) in r²SCAN+rVV10, 0.18 (21%) in optB88-vdW and 0.27 (30%) in RPBE. These are too few for a pass.", "A lower arrangement may exist. A fragment that is no step's reactant has seldom had such a start.", "Of 161 random states and tops on covered faces, a search twice as long from another seed found one lower by over 0.1 eV for 29 (18%), by 1.12 eV at most, and only a higher one for 25. It found one for 1 of the 2 that had none.", "In 14 random cases with no spin in the narrower cells, VASP's r²SCAN+rVV10 gave the saddles' heights over their two ends within 0.008 eV of this program's on average (1.0% of their mean size), and 0.04 eV at worst."], "search": "The learned potential PET-MAD relaxed 72 starts, and then 32 changes to the lowest. Some were set aside, as it bonded to a spectator (24 starts); a spectator broke up (11 starts); a spectator rose out of contact with the slab (1 start); one of the slab's atoms left its site (1 start). Another learned potential relaxed the lowest again. DFT relaxed 5 of the proposed structures.", "reaction": "AlCl(g) → AlCl*", "its_energy_eV": {"covered": {"rev-vdW-DF2": -1.19, "r²SCAN+rVV10": -1.77, "optB88-vdW": -0.98, "RPBE": -0.06, "range": "1.71 eV, 171% of their mean size (0.79 eV without RPBE)", "signs": "agree"}, "clean": {"rev-vdW-DF2": -3.33, "r²SCAN+rVV10": -3.87, "optB88-vdW": -3.29, "RPBE": -2.87}}, "rise_from_the_clean_face_eV": {"rev-vdW-DF2": 2.14, "r²SCAN+rVV10": 2.1, "optB88-vdW": 2.31, "RPBE": 2.81, "range": "0.71 eV, 30% of their mean size (0.21 eV without RPBE)", "signs": "agree"}, "in_rev-vdW-DF2": {"bonded": "Al to 3 Rh; Al to a spectator's Al (×4)", "bonded_on_the_clean_face": "Al to 3 Rh", "bonds_to_the_slab_Å": {"Al1–Rh(s)": [2.4, 2.41, 2.5]}, "own_bonds_Å": {"Al1–Cl2": 2.13}, "bader_charge_e": 1.18, "bader_charges_e": {"Al1": 1.96, "Cl2": -0.78}, "work_function_eV": {"the_layer_alone": 5.01, "with_it": 5.26}, "wavenumbers_cm-1": "147 186 197 215 283 530", "to_the_nearest_spectators_Å": ["Al1–Al(l) 2.81", "Al1–Al(l) 2.81", "Al1–Al(l) 2.96", "Al1–Al(l) 3.06"], "structure_Å": "Al1 0.00 0.00 1.56; Cl2 -0.01 0.26 3.67; Rh(s) 1.34 -0.53 -0.35; Rh(s) -0.01 1.80 -0.17; Rh(s) -1.38 -0.53 -0.34; Al(l) -2.52 -1.23 1.64; Al(l) 2.43 -1.42 1.60; Al(l) -1.32 2.65 1.66; Al(l) 1.50 2.67 1.61"}, "run_times": ["a search for a fragment's layers with the learned potential PET-MAD (96 atoms): 2,758 s on 16 vCPUs (AMD EPYC).", "anneals by molecular dynamics, and relaxations with a learned potential, and not DFT (84 atoms): 102 s on one shared H100.", "relaxations with a learned potential, and not DFT, 2 runs (84 to 86 atoms): 2 s each on one shared H100.", "rev-vdW-DF2 relaxation of a slab in our DFT code, 10 runs (84 to 86 atoms): 61 to 206 s each on 16 vCPUs (AMD EPYC, Intel Xeon).", "rev-vdW-DF2 single point on a slab in our DFT code, with a search for lower electronic states, 4 runs (84 to 86 atoms): 100 to 1,189 s each on 16 vCPUs (AMD EPYC, Intel Xeon).", "a search for a fragment's poses with the learned potential PET-MAD (66 atoms): 122 s on 16 vCPUs (AMD EPYC).", "a search for a fragment's poses among spectators with the learned potential PET-MAD (86 atoms): 714 s on 16 vCPUs (Intel Xeon).", "r²SCAN+rVV10 single point on a slab in our DFT code, with a search for lower electronic states, 2 runs (84 to 86 atoms): 149 to 193 s each on 16 vCPUs (AMD EPYC, Intel Xeon).", "optB88-vdW single point on a slab in our DFT code, with a search for lower electronic states, 2 runs (84 to 86 atoms): 63 to 168 s each on 16 vCPUs (AMD EPYC, Intel Xeon).", "RPBE single point on a slab in our DFT code, with a search for lower electronic states, 2 runs (84 to 86 atoms): 39 s each on 16 vCPUs (AMD EPYC).", "rev-vdW-DF2 force constants of an adsorbate by finite differences in our DFT code (86 atoms): 181 s on 16 vCPUs (Intel Xeon)."]}